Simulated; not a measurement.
{"formula": "Bi2Se2S", "space_group": "R-3m", "property": "pair of antisites", "of": {"defect": "S and Se on each other's sites", "charge": 0}, "method": {"name": "r²SCAN+rVV10 supercell, relaxed in a fixed cell", "program": "dft", "known_error": "It wasn't checked against measurement; in our tests larger cells changed it by up to 0.52 eV, and may change it by more where the two atoms aren't neighbours or leave their sites."}, "notes": ["Two nearby atoms of unlike elements, from among S and Se, were exchanged in a supercell of 60 atoms that repeats every 12.3 Å, and all atoms were relaxed in the fixed cell.", "Only the neutral defect was calculated, though in a crystal with a gap a charged one may cost less.", "The values leave out spin–orbit coupling.", "The remaining notes are on the crystal's structure and ground state.", "Without spin–orbit coupling, the gap in r²SCAN+rVV10 of a compound of Pb, Bi or Po can be far wider than the real one, as it is in PbTe and Bi₂Te₃.", "With spin–orbit coupling a gap in r²SCAN+rVV10 is usually too narrow, so it needn't be nearer the real one than the gap without."], "caution": "Some of these results are doubtful; see the notes after them.", "structure": {"cell": {"a": 4.096, "c": 28.965}, "sites": [["Bi", "6c", 0, 0, 0.3962], ["Se", "6c", 0, 0, 0.216], ["S", "3a", 0, 0, 0]], "relaxed_in": "r²SCAN+rVV10", "starting_structure": "a calculated one from the Alexandria database"}, "values": {"energy_to_exchange_two_nearby_atoms_eV": 0.15}, "ground_state": {"method": "r²SCAN+rVV10", "program": "dft", "energy_above_hull_meV_per_atom": 0, "magnetic_order": "none"}, "notes_on_the_results": {"notes": ["The pair is S–Se (4.14 Å), whose exchange takes 0.15 eV.", "The mean distance to the atoms that were nearest to each site goes from 2.99 to 3.03 Å with Se on S's site (6 Bi) and from 2.84 to 2.73 Å with S on Se's site (3 Bi).", "The crystal's gap in r²SCAN+rVV10 is 0.59 eV, and the swap leaves no level deep in it, and no free electrons or holes.", "A learned potential (PET-OMat) gave DFT its first guess, and found no other low minimum by pushing the atoms around this pair, leaving aside any in which it goes back. The relaxation kept any symmetry that the pair has, which may be all that stops its atoms from going back.", "The remaining notes are on the crystal's structure and ground state.", "Learned potentials relaxed some other structures of this formula and put them higher, and DFT didn't calculate them, so one may still be lower."]}, "run_times": {"this_property": ["The learned potential PET-OMat, relaxations of a supercell with an antisite pair (60 atoms, 1 defect position): 32 s on 16 vCPUs (AMD EPYC).", "r²SCAN+rVV10 relaxation in a fixed cell, 2 runs (60 atoms, 8 k-points, 4 steps): 54 to 61 s each on 16 vCPUs (AMD EPYC).", "r²SCAN+rVV10 single point, 3 runs (60 atoms): from 68 s (8 k-points, spin-polarised) to 95 s (3×3×3 k-mesh) on 16 vCPUs (AMD EPYC), summing to 3.9 min.", "r²SCAN+rVV10 single point, 2 runs (5 atoms): 8 s (96 k-points) and 16 s (324 k-points) on 4 vCPUs (AMD EPYC).", "Together these used 1.7 vCPU-hours.", "Its runs, timed or not, include those on the perfect crystal."]}}